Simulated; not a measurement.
{"formula": "NiRuRh", "space_group": "Imm2", "property": "Bader charges", "method": {"name": "r²SCAN, with Bader's analysis of the density", "program": "our DFT code", "known_error": "In our tests on over 100 crystals, our DFT code's and VASP's mean charges of an element differed by 0.01 e in the median, and by about 0.3 e at most, in perchlorates, where our DFT code's match a calculation with all the electrons."}, "notes": ["A Bader charge is not an oxidation state: in a salt it's usually smaller, and in an alloy it also counts how the atoms share the space.", "Our own script averages the atoms' charges, and gives any maximum of the density on a bond between two like atoms of a non-metal or metalloid to those atoms.", "Electrons between the atoms, as in an electride, count as an atom's unless the density has a maximum there."], "values": {"mean_charges_e": {"Ni": 0.09, "Ru": 0.1, "Rh": -0.18}, "mean_basin_volumes_Å3": {"Ni": 10.3, "Ru": 13.6, "Rh": 13.9}}, "structure": {"cell": {"a": 2.662, "b": 3.648, "c": 7.789}, "sites": [["Ni", "2a", 0, 0, 0], ["Ru", "2a", 0, 0, 0.3393], ["Rh", "2a", 0, 0, 0.6689]], "relaxed_in": "r²SCAN", "starting_structure": "a calculated one from the Alexandria database"}, "ground_state": {"method": "r²SCAN", "program": "our DFT code", "energy_above_hull_meV_per_atom": 64, "magnetic_order": "none"}, "run_times": {"this_property": ["Our DFT code, r²SCAN single point with Bader charges (3 atoms, 6,000 k-points): 57 s on 4 vCPUs (Intel Xeon)."]}}